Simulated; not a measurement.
{"material": "amorphous Sn₇₁Mg₂₂Ga₇ oxide", "family": "amorphous oxide semiconductors", "design": {"base": "Sn", "second": "Mg", "second_percent": 22, "third": "Ga", "third_percent": 7, "fourth": null, "fourth_percent": 0}, "nominal_atomic_percent": {"Ga": 2.55, "Mg": 8.01, "O": 63.57, "Sn": 25.87}, "method": "One cell of this glass, which learned potentials quenched from the melt and DFT then relaxed. One cell's values scatter about the glass's. Springs kept the hot anions from pairing. So fast a quench leaves more disorder than a real glass has, and the composition may really crystallise or unmix. VASP then calculated the cells in r²SCAN+rVV10 at one k-point, without spin. A cell counts as relaxed if no force is over 0.15 eV/Å. A learned potential proposes how the ions follow a strain or a field, and directions in which it slides are pinned. That can leave one cell's modulus a fifth too high. The moduli are Voigt's averages, an upper bound. Neighbours are counted within 1.32 times the cation's usual distance to its three nearest anions, and their means are over the cations. The mean bond length averages each kind of bond's median. The formation energy is from the elements' crystals and molecules, whose runs had their own cutoff and k-meshes, with no correction. The electrons' responses are plain r²SCAN's. The spectrum is of independent electrons on a finer mesh, with the empty bands raised by HSE06's shift. Tauc's line is fitted where α is 30,000 to 200,000 per cm, and no gap is given where it ends well below the cells' lowest transitions. The index is at 633 nm, from ε∞ in a finite field, with that spectrum's dispersion.", "check_against_measurements": {"summary": "Against measurements on dense films and bulk glasses of oxides and oxynitrides, this method's mean error, and its root-mean-square error in a change, were: density 1% low and 5% (45 cases); Young's modulus 18% low and 21% (29 cases); index 1% high and 3% (34 cases); dielectric constant κ 3% low and 37% (76 cases); Tauc gap 13% low and 23% (31 cases, and 1 with no value). Over amorphous materials of all sorts, they were 1% high and 2% for 50 bond lengths, and 1% high and 13% for 53 coordination numbers. No formation energy or thermal conductivity was compared.", "properties": {"density": {"bar": "met", "least_change_taken_as_resolved": "12%"}, "Young's modulus": {"bar": "missed, with an error in a change of 21% (23% among films), against a bar of 11% and 64% for predicting no change", "least_change_taken_as_resolved": "26%"}, "refractive index": {"bar": "missed, with an error in a change of 4.1% among films, against a bar of 3.5% and 19% for predicting no change", "least_change_taken_as_resolved": "7%"}, "dielectric constant κ": {"bar": "missed, with an error in a change of 37% (45% among films), against a bar of 15% and 90% for predicting no change", "least_change_taken_as_resolved": "57%"}, "mean bond length": {"bar": "missed, with an error in a change of 2.7% among films, against a bar of 2% and 22% for predicting no change", "least_change_taken_as_resolved": "4%"}, "mean coordination number": {"bar": "missed, with an error in a change of 13% (15% among films), against a bar of 10% and 69% for predicting no change", "least_change_taken_as_resolved": "17%"}}}, "atoms_in_the_cell": {"Ga": 2, "Mg": 8, "O": 63, "Sn": 26}, "density_g_per_cm3": 6.17, "youngs_modulus_gpa": 150.563, "mean_coordination": 5.889, "mean_bond_length_angstrom": 2.075, "formation_energy_ev_per_atom": -1.959, "bulk_modulus_gpa": 125.216, "shear_modulus_gpa": 57.927, "failures": [], "structure_from_the_learned_potential": {"cubic_cell_side_angstrom": 10.627, "positions_angstrom": {"Ga": [[8.725, 4.392, 10.05], [2.298, 0.828, 4.495]], "Mg": [[8.31, 3.573, 5.184], [3.442, 2.955, 2.459], [0.173, 4.262, 7.896], [7.84, 7.189, 1.034], [5.155, 2.694, 4.92], [5.619, 7.645, 6.866], [9.582, 5.814, 2.686], [4.221, 5.517, 0.528]], "O": [[3.638, 7.321, 10.574], [10.403, 5.031, 9.702], [9.007, 7.738, 10.029], [5.016, 6.48, 5.187], [4.273, 9.913, 10.536], [2.45, 6.609, 6.788], [0.812, 0.445, 8.115], [9.103, 9.323, 4.824], [8.523, 2.294, 1.557], [4.63, 3.11, 9.266], [1.361, 8.004, 4.027], [8.8, 1.872, 4.292], [9.702, 0.222, 2.296], [7.144, 3.282, 9.915], [2.538, 1.37, 6.314], [9.692, 6.714, 4.505], [1.981, 4.03, 6.673], [3.62, 0.828, 8.528], [9.662, 8.173, 1.98], [8.315, 5.03, 1.169], [7.046, 9.248, 0.631], [9.572, 2.701, 8.996], [5.165, 4.219, 1.712], [10.32, 6.231, 7.233], [3.956, 8.585, 7.802], [0.535, 6.091, 1.4], [4.58, 3.533, 6.712], [6.784, 8.015, 8.467], [0.447, 0.204, 4.936], [7.202, 6.746, 3.09], [0.96, 10.292, 0.135], [6.048, 6.639, 0.622], [6.775, 3.897, 3.791], [4.037, 4.209, 4.191], [6.013, 1.022, 5.4], [1.707, 5.585, 4.493], [6.969, 10.445, 3.172], [8.608, 0.746, 6.848], [6.419, 9.02, 5.27], [2.761, 5.164, 9.568], [4.014, 1.457, 3.728], [4.352, 9.461, 2.418], [4.11, 6.714, 2.469], [1.827, 8.391, 1.557], [6.146, 1.524, 1.081], [9.959, 3.643, 6.243], [1.521, 2.887, 9.176], [2.604, 4.627, 1.676], [7.753, 5.375, 8.781], [7.473, 6.625, 6.343], [3.406, 9.882, 5.188], [0.454, 2.609, 0.91], [4.8, 5.918, 7.846], [9.096, 8.99, 7.728], [6.501, 0.523, 8.927], [7.191, 3.233, 7.05], [1.689, 0.06, 2.859], [1.162, 7.768, 9.201], [8.864, 0.368, 10.112], [1.166, 8.897, 6.657], [9.965, 4.073, 3.486], [1.446, 2.477, 3.718], [3.31, 1.607, 0.851]], "Sn": [[5.067, 8.308, 0.898], [5.987, 4.345, 8.26], [7.803, 0.316, 4.986], [6.956, 3.463, 1.606], [4.847, 1.223, 10.147], [8.616, 6.985, 7.988], [7.875, 1.895, 8.38], [5.476, 5.547, 3.436], [0.768, 3.862, 4.971], [5.056, 10.289, 4.125], [2.707, 10.301, 1.22], [7.76, 9.464, 9.292], [10.183, 2.169, 2.752], [3.643, 5.234, 5.969], [0.749, 7.098, 5.759], [2.957, 7.043, 8.744], [3.052, 2.651, 7.846], [10.318, 10.248, 6.722], [7.891, 7.646, 4.728], [7.823, 0.355, 1.431], [0.113, 9.434, 3.319], [2.122, 6.605, 2.627], [0.267, 8.032, 0.271], [0.278, 1.325, 9.859], [2.846, 10.097, 7.164], [1.329, 4.394, 0.149]]}}, "structure_relaxed_by_dft": {"cubic_cell_side_angstrom": 10.602, "positions_angstrom": {"Ga": [[8.719, 4.379, 10.032], [2.295, 0.831, 4.488]], "Mg": [[8.284, 3.591, 5.188], [3.424, 2.948, 2.463], [0.182, 4.264, 7.877], [7.823, 7.175, 1.034], [5.146, 2.686, 4.911], [5.598, 7.643, 6.841], [9.57, 5.803, 2.674], [4.223, 5.463, 0.487]], "O": [[3.621, 7.269, 10.553], [10.39, 5.037, 9.672], [8.984, 7.719, 10.003], [5.012, 6.455, 5.173], [4.263, 9.871, 10.51], [2.449, 6.608, 6.754], [0.803, 0.428, 8.108], [9.075, 9.3, 4.82], [8.508, 2.285, 1.549], [4.626, 3.117, 9.253], [1.36, 7.989, 4.004], [8.773, 1.889, 4.285], [9.667, 0.219, 2.296], [7.12, 3.276, 9.909], [2.524, 1.384, 6.306], [9.668, 6.698, 4.494], [1.979, 4.029, 6.657], [3.612, 0.83, 8.513], [9.635, 8.156, 1.974], [8.306, 5.023, 1.176], [7.023, 9.212, 0.634], [9.546, 2.699, 8.984], [5.15, 4.197, 1.708], [10.303, 6.213, 7.209], [3.947, 8.578, 7.791], [0.538, 6.08, 1.389], [4.579, 3.538, 6.694], [6.756, 7.992, 8.443], [0.433, 0.226, 4.924], [7.175, 6.745, 3.073], [0.951, 10.26, 0.143], [6.04, 6.598, 0.599], [6.765, 3.887, 3.781], [4.022, 4.191, 4.171], [5.991, 1.013, 5.412], [1.714, 5.569, 4.468], [6.952, 10.427, 3.174], [8.583, 0.754, 6.841], [6.385, 8.981, 5.267], [2.742, 5.133, 9.502], [4.015, 1.447, 3.718], [4.35, 9.437, 2.42], [4.119, 6.718, 2.475], [1.846, 8.36, 1.538], [6.128, 1.509, 1.081], [9.937, 3.624, 6.238], [1.519, 2.866, 9.158], [2.619, 4.624, 1.656], [7.738, 5.36, 8.76], [7.455, 6.585, 6.33], [3.389, 9.854, 5.189], [0.454, 2.603, 0.916], [4.789, 5.924, 7.829], [9.064, 8.972, 7.705], [6.478, 0.522, 8.913], [7.173, 3.232, 7.033], [1.672, 0.063, 2.849], [1.167, 7.773, 9.168], [8.844, 0.359, 10.092], [1.155, 8.882, 6.627], [9.955, 4.069, 3.473], [1.458, 2.479, 3.701], [3.295, 1.601, 0.855]], "Sn": [[5.045, 8.261, 0.905], [5.974, 4.355, 8.24], [7.786, 0.331, 4.978], [6.944, 3.453, 1.586], [4.827, 1.213, 10.129], [8.603, 6.968, 7.972], [7.848, 1.896, 8.37], [5.47, 5.526, 3.42], [0.769, 3.849, 4.962], [5.043, 10.253, 4.13], [2.708, 10.267, 1.225], [7.731, 9.438, 9.271], [10.162, 2.162, 2.749], [3.628, 5.223, 5.939], [0.751, 7.084, 5.734], [2.953, 7.026, 8.713], [3.053, 2.659, 7.834], [10.285, 10.229, 6.705], [7.864, 7.625, 4.721], [7.799, 0.345, 1.427], [0.102, 9.415, 3.318], [2.131, 6.588, 2.608], [0.27, 8.029, 0.263], [0.274, 1.32, 9.846], [2.823, 10.08, 7.159], [1.329, 4.378, 0.144]]}}, "run_times": ["melt and quench on the learned potential PET-MAD-S 1.6 (with VASP's single points, to correct its pressure), 6 runs (99 to 101 atoms): 2,110 to 3,996 s each on 16 vCPUs (AMD EPYC, Intel Xeon).", "r²SCAN+rVV10 relaxation in VASP, 6 runs (99 to 101 atoms): 639 to 4,083 s each on 16 vCPUs (AMD EPYC, Intel Xeon).", "r²SCAN response to a field in VASP, 4 runs (99 to 101 atoms): 1,546 to 2,285 s each on 16 vCPUs (AMD EPYC).", "r²SCAN+rVV10 force constants in VASP, 4 runs (99 to 101 atoms): 1,203 to 2,243 s each on 16 vCPUs (AMD EPYC).", "r²SCAN+rVV10 elastic constants in VASP, 6 runs (99 to 101 atoms): 1,570 to 3,968 s each on 16 vCPUs (AMD EPYC).", "HSE06 levels in VASP, 4 runs (99 to 101 atoms): 211 to 387 s each on 16 vCPUs (AMD EPYC).", "r²SCAN optical spectrum in VASP, 4 runs (99 to 101 atoms): 1,174 to 2,120 s each on 16 vCPUs (AMD EPYC)."]}